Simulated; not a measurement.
{"material": "amorphous SiO₂/largely crystalline HfO₂ with an oxide layer of 50% Sc and 50% W", "family": "dipole layers between amorphous silica and largely crystalline hafnia", "design": {"dopant": "W", "codopant": "Sc", "share": 50}, "added_cations_1e14_per_cm2": {"Sc": 3.63, "W": 3.63}, "method": "Learned potentials made this structure. NEP89 quenched the two films, and PET-MAD relaxed them, and then, with every mass set to 25 u, melted the middle of the stack at 5000 K, held it at 3200 K for 4.5 ps, cooled it to 1400 K in 9 ps and then to 100 K, and relaxed it. r²SCAN at 500 eV (PAW, Γ point, dipole correction) then relaxed it for up to 12 steps, towards 0.12 eV/Å. Atoms tagged 0 stayed where the potentials put them, and those tagged 2 moved as one body. The undoped stacks' and crystalline oxides' values were calculated beforehand in the DFT code, with the same PAW files. A threshold shift is the vacuum step of a blank, which is the same stack with a layer of HfO₂, less this stack's.", "check_against_measurements": "This method missed its check: for six elements, differences between mean shifts were 0.32 V off, where 0.25 was allowed and predicting no change gives 0.44. That supports a large change's direction, and not its size. The other quantities are unchecked. Measured with Sc alone, in other stacks: −0.05 V for a whole film of its oxide, with fixed charge taken out (Adachi et al., ECS Transactions 11(4), 157, 2007). No measured shift was compared for W.", "limits": "There is no silicon channel, gate metal or fixed charge, and the layer was put at the interface by hand. The potentials have no explicit long-range electrostatics. PET-MAD's energies favour large dipoles more than r²SCAN's do, so it probably exaggerates differences between layers. The slab's free faces can set its gap. The melt's height is fixed by an assumed volume for each oxide, which the added thickness mostly repeats.", "note": "This is one small glass. Its step scatters from glass to glass by 0.6 to 1.2 V, depending on the layer, so only the mean of many is a prediction. A state's shares are as the DFT code divides it among the atoms, and another division would give other shares.", "zero_of_the_shifts": "The blank only adds HfO₂ to HfO₂, which should shift nothing, yet its vacuum step lies 0.26 ± 0.05 V from that of the stack with no layer, for an unknown cause. So the zero of these shifts is unsure by about that much, and those from the blank were mostly more negative than the measured ones. This layer's mean shift is negative from the blank and positive from the stack with no layer, so the calculation doesn't show which way it moves a threshold.", "threshold_shift_of_all_cells_V": {"mean": -0.121, "standard_error": 0.074, "cells": 128, "mean_from_the_stack_with_no_layer": 0.144}, "r2SCAN": {"vacuum_step_hafnia_less_silica_eV": -1.338, "slab_gap_eV": 3.799, "highest_filled_state_shares": {"Si": 0.01, "O": 0.95, "Hf": 0.02, "Sc": 0.01, "W": 0.01}, "lowest_empty_state_shares": {"Si": 0.0, "O": 0.37, "Hf": 0.04, "Sc": 0.06, "W": 0.53}, "threshold_shift_V": -0.579, "largest_force_left_eV_per_angstrom": 0.071, "dopants": {"Sc": {"effective_coordination_number": 4.95, "oxygen_bond_angstrom": 2.092, "share_of_its_oxygens_on_Si": 0.21, "share_of_its_oxygens_on_Hf": 0.37}, "W": {"effective_coordination_number": 4.28, "oxygen_bond_angstrom": 1.821, "share_of_its_oxygens_on_Si": 0.16, "share_of_its_oxygens_on_Hf": 0.32}}, "Si_O_Si_bridges": 44, "oxygens_on_one_Si": 8, "O_O_bonds": 0}, "structure_from_the_learned_potentials": {"cell_angstrom": [10.5, 10.5, 30.0], "elements": "Si Si O O Si O Si O O O O O Si O O O Si O O O O Si O O Si O O O O O Si O O O O O O Si O O Si O O O Si O O O O O O Si O Si O O O Si O Si Si O Si Si Si Si Si O Si O Si O O O O Hf O Hf O O Hf O O Hf Hf Hf O Hf Hf O Hf O O O O O O O O Hf Hf O O O Hf Hf O Hf O O O O O Hf O O Hf Hf O O O Hf O O O O O Hf O O O Hf Hf O O O O Hf Hf Hf O O O O O Sc Sc O W O O O O O O O W O O O O O O Sc Sc W O O O W", "tags": "11101100101010010100111100111001100011101110011100100000011110100000011022212222111112112111122221212221221222112112221111211121112221221121212111111111111111111111111111", "positions_angstrom": [[0.547, 8.929, 16.439], [10.142, 4.275, 11.685], [7.037, 6.876, 11.028], [8.092, 8.083, 7.897], [0.181, 2.716, 9.232], [8.643, 8.337, 12.703], [3.524, 4.917, 7.922], [3.116, 3.634, 6.978], [2.586, 9.148, 12.75], [4.098, 6.416, 5.43], [4.408, 3.111, 11.609], [0.769, 2.7, 6.001], [2.218, 0.157, 12.232], [2.774, 8.664, 6.4], [2.64, 6.227, 7.563], [7.491, 1.465, 9.974], [5.498, 5.743, 6.062], [0.328, 4.015, 10.221], [1.29, 6.825, 5.474], [4.812, 10.078, 5.994], [2.971, 8.065, 10.379], [4.865, 3.583, 10.152], [9.29, 7.759, 10.166], [4.56, 9.647, 11.02], [6.309, 0.128, 6.188], [5.06, 5.32, 7.569], [4.659, 7.488, 12.732], [4.238, 7.833, 17.647], [3.655, 4.457, 9.476], [6.863, 2.955, 7.632], [2.055, 2.389, 6.957], [5.147, 2.231, 9.277], [3.333, 1.145, 12.836], [10.346, 6.828, 7.816], [1.585, 2.335, 8.516], [8.13, 5.674, 8.91], [0.701, 0.586, 12.601], [7.252, 0.526, 11.29], [6.019, 1.05, 12.184], [6.619, 6.899, 6.006], [10.016, 1.38, 11.846], [10.211, 1.513, 10.231], [6.946, 8.253, 14.875], [3.594, 10.123, 8.429], [2.75, 7.057, 6.169], [8.692, 4.928, 11.421], [6.252, 4.43, 10.319], [7.256, 9.484, 10.82], [6.418, 1.572, 5.429], [9.166, 7.465, 5.575], [8.608, 0.641, 12.253], [3.431, 10.082, 6.823], [10.021, 4.987, 6.064], [7.791, 7.989, 6.289], [2.642, 0.963, 6.459], [6.151, 4.342, 5.455], [6.517, 0.387, 7.774], [3.739, 8.437, 11.829], [6.786, 2.171, 18.348], [3.322, 9.648, 9.918], [4.741, 1.956, 12.709], [9.66, 3.036, 7.984], [7.494, 5.436, 10.422], [9.029, 7.041, 8.736], [10.364, 6.546, 6.205], [6.956, 3.012, 5.998], [6.589, 1.735, 8.659], [8.534, 3.008, 5.602], [9.867, 3.431, 6.41], [9.926, 2.868, 12.455], [8.075, 8.132, 11.231], [7.341, 9.453, 5.736], [5.929, 7.388, 24.565], [8.321, 9.137, 22.558], [3.121, 0.387, 24.512], [5.393, 3.903, 18.872], [5.6, 2.138, 22.754], [9.738, 0.384, 23.043], [5.928, 0.388, 24.565], [3.072, 9.138, 22.555], [10.356, 7.428, 19.091], [3.54, 4.851, 13.668], [1.779, 4.373, 17.593], [2.766, 2.18, 20.417], [0.246, 3.784, 18.703], [7.073, 9.137, 24.142], [1.702, 6.512, 19.182], [8.126, 2.144, 20.471], [4.487, 7.388, 23.038], [4.555, 3.71, 16.903], [2.872, 9.378, 20.452], [8.343, 0.984, 15.919], [6.913, 7.218, 20.681], [5.6, 5.637, 22.753], [3.071, 2.138, 22.556], [0.679, 0.384, 24.568], [3.071, 5.641, 22.556], [1.614, 3.92, 20.408], [8.369, 3.888, 24.517], [8.08, 5.496, 20.399], [1.824, 5.634, 24.143], [5.928, 3.888, 24.567], [0.349, 9.136, 22.755], [3.569, 9.991, 18.693], [7.074, 5.637, 24.143], [1.824, 2.135, 24.143], [9.53, 5.497, 18.943], [7.073, 2.136, 24.143], [0.679, 3.885, 24.571], [3.12, 3.887, 24.511], [6.872, 3.768, 20.416], [3.996, 7.451, 20.752], [8.321, 2.138, 22.559], [5.431, 7.186, 19.18], [1.106, 8.927, 19.688], [3.121, 7.388, 24.514], [9.737, 7.385, 23.043], [4.488, 3.888, 23.039], [4.247, 0.447, 20.909], [9.422, 3.804, 20.886], [6.9, 0.525, 20.506], [2.857, 5.502, 20.468], [0.349, 5.635, 22.756], [4.076, 5.53, 18.853], [1.443, 1.997, 18.69], [9.426, 7.288, 20.934], [0.348, 2.136, 22.758], [5.422, 0.466, 19.046], [4.214, 3.895, 20.828], [0.37, 10.266, 17.325], [0.681, 7.385, 24.568], [1.826, 9.134, 24.142], [9.737, 3.885, 23.044], [9.109, 9.145, 19.032], [8.37, 7.388, 24.518], [8.37, 0.386, 24.516], [6.174, 9.063, 19.209], [7.828, 9.115, 20.506], [4.488, 0.389, 23.04], [0.178, 0.266, 19.234], [5.599, 9.138, 22.752], [9.429, 0.426, 20.937], [8.321, 5.639, 22.558], [9.305, 1.971, 18.803], [1.758, 6.003, 15.36], [8.59, 9.436, 14.285], [2.793, 2.642, 17.02], [2.16, 8.538, 16.487], [3.886, 9.612, 16.616], [10.289, 9.12, 15.03], [6.639, 5.602, 18.711], [1.871, 3.224, 15.091], [10.491, 7.558, 17.13], [5.472, 10.408, 17.066], [9.69, 3.393, 16.87], [4.426, 8.896, 15.064], [5.559, 7.213, 14.389], [3.019, 0.65, 16.279], [4.121, 2.181, 18.88], [6.393, 5.722, 13.917], [5.13, 2.586, 14.112], [7.153, 3.507, 16.018], [2.226, 0.149, 10.584], [2.638, 6.476, 17.254], [5.393, 4.209, 15.118], [8.182, 2.394, 16.933], [0.68, 5.034, 12.714], [1.662, 0.538, 20.746], [4.674, 6.307, 15.663], [1.886, 4.727, 14.166]]}, "structure_after_r2SCAN": {"cell_angstrom": [10.5, 10.5, 30.0], "elements": "Si Si O O Si O Si O O O O O Si O O O Si O O O O Si O O Si O O O O O Si O O O O O O Si O O Si O O O Si O O O O O O Si O Si O O O Si O Si Si O Si Si Si Si Si O Si O Si O O O O Hf O Hf O O Hf O O Hf Hf Hf O Hf Hf O Hf O O O O O O O O Hf Hf O O O Hf Hf O Hf O O O O O Hf O O Hf Hf O O O Hf O O O O O Hf O O O Hf Hf O O O O Hf Hf Hf O O O O O Sc Sc O W O O O O O O O W O O O O O O Sc Sc W O O O W", "tags": "11101100101010010100111100111001100011101110011100100000011110100000011022212222111112112111122221212221221222112112221111211121112221221121212111111111111111111111111111", "positions_angstrom": [[0.268, 8.978, 16.223], [10.046, 4.277, 11.616], [6.933, 6.889, 10.921], [8.092, 8.083, 7.897], [0.173, 2.696, 9.219], [8.369, 8.356, 12.672], [3.524, 4.917, 7.922], [3.116, 3.634, 6.978], [2.483, 9.098, 12.687], [4.098, 6.416, 5.43], [4.366, 3.033, 11.564], [0.769, 2.7, 6.001], [2.179, 0.133, 12.212], [2.774, 8.664, 6.4], [2.64, 6.227, 7.563], [7.505, 1.521, 9.967], [5.498, 5.743, 6.062], [0.271, 4.007, 10.184], [1.29, 6.825, 5.474], [4.812, 10.078, 5.994], [2.91, 8.06, 10.314], [4.829, 3.542, 10.125], [9.253, 7.747, 10.181], [4.518, 9.592, 11.026], [6.309, 0.128, 6.188], [5.06, 5.32, 7.569], [4.542, 7.401, 12.665], [3.924, 7.865, 17.455], [3.627, 4.434, 9.466], [6.863, 2.955, 7.632], [2.055, 2.389, 6.957], [5.127, 2.196, 9.246], [3.331, 1.062, 12.837], [10.346, 6.828, 7.816], [1.585, 2.335, 8.516], [8.13, 5.674, 8.91], [0.687, 0.623, 12.589], [7.246, 0.521, 11.23], [6.006, 0.992, 12.134], [6.619, 6.899, 6.006], [9.993, 1.379, 11.826], [10.208, 1.487, 10.212], [6.763, 8.269, 14.898], [3.594, 10.123, 8.429], [2.75, 7.057, 6.169], [8.596, 4.925, 11.396], [6.202, 4.405, 10.279], [7.246, 9.518, 10.661], [6.418, 1.572, 5.429], [9.166, 7.465, 5.575], [8.587, 0.621, 12.211], [3.431, 10.082, 6.823], [10.021, 4.987, 6.064], [7.791, 7.989, 6.289], [2.642, 0.963, 6.459], [6.151, 4.342, 5.455], [6.517, 0.387, 7.774], [3.649, 8.385, 11.785], [6.461, 2.167, 18.178], [3.298, 9.642, 9.906], [4.72, 1.887, 12.663], [9.66, 3.036, 7.984], [7.421, 5.437, 10.376], [9.029, 7.041, 8.736], [10.364, 6.546, 6.205], [6.956, 3.012, 5.998], [6.589, 1.735, 8.659], [8.534, 3.008, 5.602], [9.867, 3.431, 6.41], [9.858, 2.876, 12.408], [7.97, 8.138, 11.157], [7.341, 9.453, 5.736], [5.468, 7.412, 24.334], [7.861, 9.16, 22.326], [2.661, 0.411, 24.281], [5.019, 3.933, 18.652], [5.139, 2.161, 22.522], [9.278, 0.408, 22.812], [5.468, 0.412, 24.334], [2.611, 9.162, 22.324], [9.963, 7.454, 18.82], [3.446, 4.796, 13.565], [1.48, 4.377, 17.389], [2.365, 2.197, 20.183], [-0.075, 3.827, 18.452], [6.612, 9.16, 23.911], [1.313, 6.527, 18.939], [7.706, 2.173, 20.238], [4.026, 7.411, 22.807], [4.236, 3.716, 16.699], [2.478, 9.39, 20.214], [7.988, 0.96, 15.707], [6.519, 7.24, 20.486], [5.139, 5.66, 22.522], [2.61, 2.162, 22.324], [0.219, 0.408, 24.337], [2.61, 5.664, 22.325], [1.206, 3.945, 20.186], [7.909, 3.912, 24.286], [7.692, 5.52, 20.164], [1.364, 5.658, 23.912], [5.468, 3.912, 24.335], [-0.111, 9.16, 22.524], [3.201, 10.01, 18.462], [6.613, 5.66, 23.912], [1.364, 2.159, 23.912], [9.163, 5.511, 18.702], [6.613, 2.16, 23.912], [0.218, 3.909, 24.34], [2.659, 3.911, 24.28], [6.457, 3.796, 20.208], [3.581, 7.47, 20.536], [7.86, 2.162, 22.327], [5.067, 7.213, 18.999], [0.717, 8.928, 19.467], [2.66, 7.412, 24.283], [9.276, 7.409, 22.812], [4.027, 3.912, 22.808], [3.826, 0.475, 20.682], [8.988, 3.83, 20.67], [6.49, 0.547, 20.324], [2.453, 5.519, 20.24], [-0.112, 5.659, 22.525], [3.701, 5.559, 18.637], [1.076, 2.018, 18.472], [9.019, 7.323, 20.678], [-0.112, 2.159, 22.527], [5.053, 0.492, 18.851], [3.79, 3.919, 20.599], [0.069, 10.294, 17.133], [0.22, 7.409, 24.337], [1.365, 9.158, 23.911], [9.276, 3.909, 22.813], [8.723, 9.177, 18.777], [7.909, 7.411, 24.286], [7.91, 0.41, 24.284], [5.807, 9.087, 19.013], [7.455, 9.144, 20.272], [4.028, 0.412, 22.809], [-0.203, 0.284, 19.023], [5.139, 9.162, 22.521], [9.006, 0.43, 20.705], [7.86, 5.663, 22.327], [8.932, 1.982, 18.591], [1.608, 6.022, 15.194], [8.324, 9.518, 14.218], [2.486, 2.626, 16.808], [1.864, 8.552, 16.301], [3.592, 9.623, 16.411], [10.089, 9.242, 14.792], [6.266, 5.628, 18.509], [1.636, 3.221, 14.888], [10.122, 7.625, 16.868], [5.162, 10.434, 16.887], [9.447, 3.291, 16.637], [4.202, 8.865, 14.906], [5.433, 7.201, 14.341], [2.724, 0.651, 16.033], [3.753, 2.205, 18.662], [6.296, 5.73, 13.857], [5.116, 2.54, 14.048], [6.912, 3.576, 15.962], [2.218, 0.16, 10.567], [2.367, 6.498, 17.082], [5.204, 4.225, 14.975], [7.902, 2.356, 16.763], [0.59, 5.092, 12.578], [1.264, 0.546, 20.517], [4.542, 6.285, 15.591], [1.766, 4.74, 14.012]]}, "run_times": ["melt and quench of 2 cells with the learned potential PET-MAD, 64 runs (170 atoms): 4,254 to 5,451 s each on 4 vCPUs (AMD EPYC).", "r²SCAN relaxation, 128 runs (170 atoms): 150 to 1,060 s each on 16 vCPUs (AMD EPYC, Intel Xeon).", "HSE06 single point, 4 runs (170 atoms): 448 to 1,343 s each on 16 vCPUs (AMD EPYC, Intel Xeon)."]}